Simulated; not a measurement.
{"formula": "VSb(PO4)2", "space_group": "P2_1/m", "property": "magnetic ground state among collinear orders", "method": {"name": "r²SCAN+U (U = 1 eV on V)", "program": "dft", "known_error": "On oxides and halides with a U in our tests, it told rightly whether a magnet has a net moment or is an antiferromagnet in 158 of 184, missed measured ordered moments by 0.3 μB on average, and gave an order to 10 of 11 that really have none. Its competing phases and elements may have used one too. Put on one zero, their energies agreed within 0.13 meV per atom in nine of ten, but about one magnetic run in fifty ended in another state."}, "notes": ["The moments are spins alone, and a site's is that within a sphere whose radius is about 0.4 of its atom's shortest bond.", "The values with spin–orbit coupling rest on a further run, with no atom moved and the spins started along c. All the others leave it out.", "In our tests on oxides, the gap in r²SCAN with a U missed measured ones by 0.5 eV on average, and was about as often too wide as too narrow."], "caution": "Some of these results are doubtful; see the notes after them.", "values": {"magnetic_order": "antiferromagnetic", "kind_of_order_is_decided_in_this_method": true, "net_moment_μB_per_formula_unit": 0.0, "site_moments_μB": {"V": [1.55, -1.55]}, "with_spin_orbit": {"sizes_of_spin_moments_μB": {"V": 1.55}}, "without_it_on_the_same_k_points": {"sizes_of_spin_moments_μB": {"V": 1.55}}, "list_of_orders": [{"order": "spins opposed in none of the V–V pairs at 4.90 Å, all at 5.32 Å and none at 7.32 Å", "energy_meV_per_magnetic_atom": -2.1}, {"order": "the ground state's order (spins opposed in none of the V–V pairs at 4.90 Å, all at 5.32 Å and all at 7.32 Å)", "energy_meV_per_magnetic_atom": -2.0}, {"order": "spins opposed in all of the V–V pairs at 4.90 Å, all at 5.32 Å and all at 7.32 Å", "energy_meV_per_magnetic_atom": -1.6}, {"order": "spins opposed in all of the V–V pairs at 4.90 Å, all at 5.32 Å and none at 7.32 Å", "energy_meV_per_magnetic_atom": -1.6}, {"order": "parallel spins", "energy_meV_per_magnetic_atom": 0}]}, "structure": {"cell": {"a": 4.904, "b": 5.867, "c": 11.098, "beta": 102.43}, "sites": [["V", "2e", 0.0508, 0.25, 0.3063], ["Sb", "2e", 0.4999, 0.25, 0.7821], ["P", "2e", 0.5435, 0.25, 0.1244], ["P", "2e", 0.8989, 0.25, 0.5759], ["O", "2e", 0.2198, 0.25, 0.6199], ["O", "2e", 0.2688, 0.25, 0.1653], ["O", "2e", 0.5213, 0.25, 0.9886], ["O", "2e", 0.8221, 0.25, 0.4373], ["O", "4f", 0.2217, 0.5394, 0.3672], ["O", "4f", 0.2643, 0.5489, 0.8085]], "relaxed_in": "r²SCAN+U (U = 1 eV on V)", "starting_structure": "a calculated one from the Materials Project"}, "ground_state": {"method": "r²SCAN+U", "program": "dft", "energy_above_hull_meV_per_atom": 79}, "notes_on_the_results": {"notes": ["By their coarse meshes of k-points, the list's energies can be several meV off.", "Spins are parallel out to 4.90 Å, and opposed in all of the V–V pairs at 5.32 Å and in none at 5.87 Å. The spins form alternating (001) layers, 4.2 to 6.6 Å apart.", "This is the lowest state found from 11 collinear starts. The list's distances and energies, per V, are from rougher runs with fewer k-points, on the structure relaxed from parallel spins. With the full k-points, and relaxed only where that promised a gain, this state lies 2.0 meV per V below parallel spins. Relaxing this order promised next to no gain, so its structure is the one to which the parallel start relaxed. The list leaves out further states, from −1.0 up.", "The electrons with a U may settle in several states, and this is the lowest that a search found in this cell."]}}